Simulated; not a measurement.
{"formula": "Cs3Ac2NpS6", "space_group": "C2/m", "property": "a calculation that gave no result", "of": {"calculation": "a core-hole calculation", "settings": {"element": "S", "functional": "hse06"}}, "method": {"name": "a core-hole calculation in HSE06, for the crystal as relaxed in r²SCAN+rVV10", "program": "dft"}, "notes": ["The remaining notes are on the crystal's structure and ground state.", "A partly filled 5f shell has several states in r²SCAN, and a calculation can end in one that is up to 0.1 eV per atom above the lowest, with another gap and another ranking of the magnetic orders.", "The ground state's moments on neptunium are the spins alone, without the orbital moments that spin–orbit coupling brings. The real moments on neptunium, and their order, may be quite different, or they may vanish.", "r²SCAN puts the filled 5f levels of neptunium too high and the empty ones too low, so the real gap may be much wider than r²SCAN's.", "With spin–orbit coupling a gap in r²SCAN+rVV10 is usually too narrow, so it needn't be nearer the real one than the gap without.", "r²SCAN+rVV10 can choose the wrong magnetic order, or give one to a crystal that really has none."], "structure": {"cell": {"a": 7.564, "b": 13.099, "c": 8.432, "beta": 107.4}, "sites": [["Cs", "2a", 0, 0, 0], ["Cs", "4g", 0, 0.3317, 0], ["Ac", "4h", 0, 0.1665, 0.5], ["Np", "2d", 0, 0.5, 0.5], ["S", "4i", 0.2442, 0, 0.692], ["S", "8j", 0.2236, 0.34, 0.691]], "relaxed_in": "r²SCAN+rVV10", "starting_structure": "a calculated one from the Alexandria database"}, "ground_state": {"method": "r²SCAN+rVV10", "program": "dft", "energy_above_hull_meV_per_atom": 7, "magnetic_order": "antiferromagnetic"}, "notes_on_the_results": {"notes": ["It was stopped before it finished.", "The remaining notes are on the crystal's structure and ground state.", "The spins lie 7.6 Å or more apart and hardly couple, so they would be paramagnetic at all but the lowest temperatures."]}, "run_times": {"this_calculation": ["HSE06 single point, unfinished (24 atoms, 12 k-points, spin-polarised): 6.3 h on 16 vCPUs (Intel Xeon)."]}}